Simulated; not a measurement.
{"formula": "YSbS3", "space_group": "P2_1/m", "property": "point defect", "of": {"defect": "S on Sb's site"}, "method": {"name": "HSE06 supercell at one k-point, with the atoms held where r²SCAN+rVV10 left them after a search in PBEsol, and corrected for its size", "program": "VASP 6.6.1, with our DFT code for the band gap and the permittivities, our DFT code for the step to the valence-band top, and pydefect 0.10.1 for the correction", "known_error": "This sort of defect wasn't checked systematically, but donors' levels deeper than 0.1 eV were 0.3 eV from measured ones on average, and anion vacancies' 0.5 eV. Any check of this hybrid's levels against measurement, here or in the notes, used r²SCAN's step from the supercell's highest filled level to the valence-band top. None was repeated with the hybrid's own step, which is used here. That step is calculated in our DFT code, and is taken to be the same in VASP."}, "notes": ["Charges from +1 to −1 were calculated, in a supercell of 50 atoms whose images lie 11.0 Å apart. There, at one mean-value k-point, away from Γ, VASP relaxed eleven defect structures with PBEsol, and then, with r²SCAN+rVV10, the best at each charge that the defect held. A relaxation stops, often at its first step in the second functional, once it is predicted to gain under 4 meV more in the first or 8 meV in the second, and that gain is counted. One that runs out of steps may have up to 50 meV left. The size correction (after Kumagai and Oba) uses a static permittivity of 14 to 41 by axis.", "Only the nearest neighbours are listed, so longer bonds may be left out.", "The remaining notes are on the crystal's structure and ground state.", "Without spin–orbit coupling, a narrow gap in r²SCAN+rVV10 of a compound of Sb, Te, Hg or Tl can be too wide as well as too narrow."], "caution": "The crystal's structure or ground state is in some doubt; see the notes after the results.", "values": {"host_band_gap_eV": 1.38, "stable_charges": [1, -1], "transition_levels": [{"charges": "+1/-1", "above_valence_band_eV": 0.37, "below_conduction_band_eV": 1.02}]}, "structure": {"cell": {"a": 7.529, "b": 3.992, "c": 7.664, "beta": 94.54}, "sites": [["Y", "2e", 0.0853, 0.25, 0.241], ["Sb", "2e", 0.4096, 0.25, 0.8234], ["S", "2e", 0.1298, 0.25, 0.6258], ["S", "2e", 0.462, 0.25, 0.3345], ["S", "2e", 0.8115, 0.25, 0.9727]], "relaxed_in": "r²SCAN+rVV10", "starting_structure": "a calculated one from the Alexandria database"}, "ground_state": {"method": "r²SCAN+rVV10", "program": "our DFT code", "energy_above_hull_meV_per_atom": 32, "magnetic_order": "none"}, "notes_on_the_results": {"notes": ["VASP then ran HSE06 on three of the defect's structures and on the perfect cell, with the atoms held. Those are the states that were stable in r²SCAN or might become so, and the hybrid hasn't tested any other charge. The valence-band top is the perfect cell's highest level, moved by HSE06's own step from its k-point to the true top, and the gap of 1.4 eV is HSE06's by our DFT code. These values leave out spin–orbit coupling, which narrows the ground state's gap by 0.02 eV. The step from the perfect cell's highest filled level to the valence-band top is 0.37 eV, by two HSE06 runs in our DFT code on r²SCAN+rVV10's structures: the perfect supercell at its one k-point, and the crystal's own cell on a k-mesh. Having only one k-point shifts that level, usually downwards through the exact exchange, and counting the step from it cancels that error.", "As the Fermi level rises through the gap, the defect's charge goes from +1 to −1. (+1/−1) lies 0.37 eV above the valence-band top and 1.02 eV below the conduction-band bottom. It takes more than one electron at once (negative U), and there the charge 0 lies 0.35 eV higher by a hydrogen-like estimate.", "Counting from the valence-band top, the study from r²SCAN+rVV10's energies, in the same gap, has (+1/−1) at 0.38 eV.", "At a charge of +1, it has 3 S at 2.07 to 2.14 Å, where Sb had 3 S at 2.49 to 2.56 Å, and lies 0.4 Å off the site. At a charge of −1, it has 2 S at 2.04 to 2.10 Å, where Sb had 3 S at 2.49 to 2.56 Å (of which 1 S is now 3.06 Å away), and lies 0.6 Å off the site.", "The remaining notes are on the crystal's structure and ground state.", "The crystal's relaxation moved far from the starting structure.", "The crystal's strongest bonds, judged by their lengths, formed layers before its relaxation, and now form a three-dimensional network."]}, "run_times": {"this_property": ["Our DFT code, r²SCAN single point, 2 runs (10 atoms): 9 s (40 k-points) and 15 s (168 k-points) on 4 vCPUs (AMD EPYC).", "Our DFT code, r²SCAN single point with band energies (10 atoms, 40 k-points, bands at 93 k-points): 6 s on 16 vCPUs (AMD EPYC).", "Our DFT code, r²SCAN single point with band energies (10 atoms, 40 k-points, bands at 11 k-points): 7 s on 4 vCPUs (AMD EPYC).", "Our DFT code, HSE06 single point with band energies (10 atoms, 72 k-points, bands at 1 k-point): 77 s on 16 vCPUs (Intel Xeon).", "Our DFT code, r²SCAN single point with band energies (10 atoms, 96 k-points, bands at 4 k-points): 10 s on 4 vCPUs (Intel Xeon).", "Our DFT code, r²SCAN DFPT Γ-point phonons, permittivity and Born charges with their ground state (10 atoms, 90 k-points, further k-points of its own for the field's response): 66 s on 16 vCPUs (Intel Xeon).", "pydefect, finite-size charge corrections, 12 runs: 2 to 3 s each on 4 vCPUs, summing to 26 s.", "Our DFT code, HSE06 single point of the perfect supercell for the step to the valence-band top (50 atoms, 1 k-point): 14 s on 16 vCPUs (Intel Xeon).", "Our DFT code, HSE06 single point with band edges for the step to the valence-band top (10 atoms, 112 k-points): 18 s on 16 vCPUs (Intel Xeon).", "Its runs, timed or not, include those on the perfect crystal, and the semilocal search for the defect's structures."]}}